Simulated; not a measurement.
{"formula": "La3CuIn3", "space_group": "C2/m", "property": "relaxed structure and formation energy", "method": {"name": "r²SCAN", "program": "dft", "known_error": "On alloys and other crystals with few anions or none in our tests, it missed measured formation enthalpies by 0.05 eV per atom and volumes by 1.5% on average. Its competing phases and elements may have used any of our builds. Put on one zero, their energies agreed within 0.13 meV per atom in nine of ten, but about one magnetic run in fifty ended in another state."}, "notes": ["The hull is built from a list of measured and predicted phases of these elements, in the same method. Most of those were relaxed by a learned potential and then loosely by DFT, which in a few left the potential's cell as it was.", "In our tests the cohesive energies of 22 transition metals missed by 0.4 eV per atom on average, and a compound carries its elements' errors in proportion.", "The states at the Fermi level are averaged over about 0.1 eV.", "A label such as La1 counts that element's sites, in the structure's order.", "The formation energy is relative to double hcp La, fcc Cu and tetragonal In.", "Our list of phases has no other structure of this formula, so none was compared."], "structure": {"cell": {"a": 11.524, "b": 4.78, "c": 16.032, "beta": 111.57}, "sites": [["La", "4i", 0.0129, 0, 0.2656], ["La", "4i", 0.1774, 0, 0.5805], ["La", "4i", 0.3391, 0, 0.8896], ["Cu", "4i", 0.3563, 0, 0.1059], ["In", "4i", 0.0952, 0, 0.9563], ["In", "4i", 0.303, 0, 0.2612], ["In", "4i", 0.4618, 0, 0.5774]], "relaxed_in": "r²SCAN", "before_relaxation": {"source": "a guess, made by putting other elements into a known structure and scaling its cell", "space_group": "C2/m", "cell": {"a": 11.488, "b": 4.836, "c": 15.625, "beta": 110.32}, "sites": [["La", "4i", 0.0122, 0, 0.2713], ["La", "4i", 0.1809, 0, 0.5698], ["La", "4i", 0.3362, 0, 0.8805], ["Cu", "4i", 0.3558, 0, 0.1061], ["In", "4i", 0.0834, 0, 0.9582], ["In", "4i", 0.3044, 0, 0.2764], ["In", "4i", 0.476, 0, 0.5788]]}}, "values": {"formation_energy_eV_per_atom": -0.529, "energy_above_hull_meV_per_atom": 46, "cohesive_energy_eV_per_atom": 3.8, "band_gap_eV": 0.0, "states_at_fermi_level_per_eV_per_atom": 0.66, "unenhanced_sommerfeld_coefficient_mJ_per_K2_per_mol_of_atoms": 1.56, "density_g_per_cm3": 6.67, "volume_Å3_per_atom": 29.33, "magnetic_order": "none", "dimensions_of_bonding": 3, "is_polar": false, "nearest_neighbours_Å": {"Cu–In": 2.73, "In–In": 2.92, "La–Cu": 3.3, "La–In": 3.3}, "neighbours": {"La1": "6 In at 3.31 to 3.41 Å, 2 Cu at 3.48 Å and 6 La at 3.86 to 4.25 Å", "La2": "7 In (1 at 3.30, 2 at 3.42 and 4 at 3.43 Å) and 6 La at 3.86 to 4.28 Å", "La3": "4 Cu (2 at 3.30, 1 at 3.40 and 1 at 3.48 Å), 7 In at 3.32 to 3.64 Å and 4 La (1 at 3.90, 1 at 4.08 and 2 at 4.23 Å)", "Cu": "4 In (2 at 2.73, 1 at 2.78 and 1 at 3.08 Å) and 6 La (2 at 3.30, 1 at 3.40 and 3 at 3.48 Å)", "In1": "3 Cu (2 at 2.73 and 1 at 3.08 Å), 1 In at 3.01 Å and 6 La at 3.31 to 3.64 Å", "In2": "1 Cu at 2.78 Å, 1 In at 2.98 Å (Cu–In–In 110°) and 7 La (3 at 3.37, 2 at 3.38 and 2 at 3.43 Å)", "In3": "2 In at 2.92 and 2.98 Å (106° apart) and 7 La at 3.30 to 3.43 Å"}, "lowest_mixture_of_other_formulas": [{"formula": "LaIn", "space_group": "I4/mmm", "share_of_atoms": 0.8, "formation_energy_eV_per_atom": -0.66, "structure_is_from": "our own calculations"}, {"formula": "LaCu5In", "space_group": "Pnnm", "share_of_atoms": 0.2, "formation_energy_eV_per_atom": -0.233, "structure_is_from": "the Materials Project"}], "energy_above_that_mixture_meV_per_atom": 46}, "notes_on_the_results": {"notes": ["DFT reaches this structure both by itself and after a learned potential has taken the relaxation's first steps. No distortion of lower symmetry was looked for, except any that an order of spins or orbitals brings, so the crystal may be unstable against one.", "No lower state came from starting with parallel or opposed spins."]}, "run_times": {"relaxation_and_ground_state": ["The learned potential PET-MAD, first guess at the structure, which DFT may not use (14 atoms): 12 s on 4 vCPUs (AMD EPYC).", "r²SCAN single point, 2 runs (14 atoms, 25 k-points, spin-polarised): 52 to 67 s each on 4 vCPUs (Intel Xeon).", "r²SCAN single point, 12 runs: from 6 s (14 atoms, 120 k-points, light settings) to 54 s (28 atoms, 60 k-points, spin-polarised, light settings) on 16 vCPUs, summing to 6.7 min.", "r²SCAN relaxation, 3 runs (14 atoms): from 34 s (36 k-points, spin-polarised, 5 steps) to 55 s (120 k-points, 6 steps) on 16 vCPUs (Intel Xeon), summing to 2.0 min.", "r²SCAN single point with band energies (14 atoms, 120 k-points, bands at 168 k-points): 46 s on 16 vCPUs (Intel Xeon).", "Together these used 2.7 vCPU-hours."]}}